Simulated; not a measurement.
{"formula": "HgTe", "space_group": "F-43m", "property": "dilute substitutional solute", "of": {"solute": "Ge"}, "method": {"name": "r²SCAN+rVV10 supercell, relaxed in a fixed cell and corrected for its strain", "program": "dft", "known_error": "In pure non-magnetic metals, plain r²SCAN missed 22 measured heats of solution by 0.13 eV on average and up to 0.5, 32 changes of volume by 0.6 Å³ and up to 3.8, with transition metals' the worst, and 18 bindings with a vacancy by 0.07 eV and up to 0.2, and all three heats at saturation were 0.3 to 0.7 eV too high; no compound was checked."}, "notes": ["One atom of Ge took the place of one of Hg or Te in a supercell of 54 atoms that repeats every 13.8 Å, and the atoms were relaxed in the fixed cell. Each of two unlike sites was calculated.", "No site between the atoms was calculated. Each relaxation kept its starting symmetry, so a lower form with less would have been missed. Zero-point motion and the entropy of vibrations are left out.", "The values leave out spin–orbit coupling."], "caution": "Some of these results are doubtful; see the notes after them.", "structure": {"cell": {"a": 6.526}, "sites": [["Hg", "4a", 0, 0, 0], ["Te", "4c", 0.25, 0.25, 0.25]], "relaxed_in": "r²SCAN+rVV10", "starting_structure": "a measured one from the Crystallography Open Database"}, "values": {"replaces": "Hg", "heat_of_solution_from_its_element_eV": 0.82, "chemical_potential_of_the_replaced_atom_for_that_heat_from_its_element_eV": -0.32, "heat_of_solution_at_saturation_eV": 0.96, "change_of_volume_Å3_per_solute_atom": 6.6}, "ground_state": {"method": "r²SCAN+rVV10", "program": "dft", "energy_above_hull_meV_per_atom": 0, "magnetic_order": "none"}, "notes_on_the_results": {"notes": ["Its heat of solution on Hg is 0.82 eV, counted from Ge (space group Fd-3m). That is for the growth of the host that favours the solute most, with a chemical potential, counted from the element at 0 K, of −0.32 eV for Hg, in equilibrium with elemental Te. It would be 1.44 eV on Te, in the growth that favours each. At saturation the heat on Hg is 0.96 eV, with chemical potentials, counted from the elements at 0 K, of −0.14 eV for Ge and −0.32 eV for Hg, in equilibrium with solid GeTe from Alexandria. The higher that is, the less dissolves.", "Relaxing moves the nearest atoms: 4 Te by 0.01 Å outwards on average. By the cell's stress and the host's bulk modulus, each atom of Ge would swell the crystal by 6.6 Å³, or 19% of a mean atom's volume. No moment was put on the solute.", "Only the neutral solute was calculated. The host's bands only touch or overlap slightly, so the real crystal may have a gap, and a charged solute may then cost less.", "The remaining notes are on the crystal's structure and ground state.", "The ground state's bands, in r²SCAN+rVV10, touch or overlap only slightly, and that functional can close a real gap."]}, "run_times": {"this_property": ["Choice of a supercell: 4 s on 16 vCPUs (AMD EPYC).", "r²SCAN+rVV10 single point, 3 runs (2 atoms, 15×15×15 k-mesh): 7 to 9 s each on 4 vCPUs (AMD EPYC), summing to 23 s.", "r²SCAN+rVV10 single point, 3 runs (54 atoms, 5×5×5 k-mesh): 89 to 98 s each on 16 vCPUs (AMD EPYC), summing to 4.7 min.", "r²SCAN+rVV10 relaxation in a fixed cell, 4 runs (54 atoms, 2×2×2 k-mesh): from 29 s (3 steps) to 35 s (5 steps) on 16 vCPUs (AMD EPYC), summing to 2.1 min.", "Together these used 1.9 vCPU-hours.", "Its runs, timed or not, include those on the perfect crystal, but not any shared ones behind its elements' energies and its competing phases."]}}